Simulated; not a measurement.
{"material": "amorphous SiO₂/largely crystalline HfO₂ with an oxide layer of 75% Mg and 25% Ge", "family": "dipole layers between amorphous silica and largely crystalline hafnia", "design": {"dopant": "Ge", "codopant": "Mg", "share": 75}, "added_cations_1e14_per_cm2": {"Ge": 1.81, "Mg": 5.44}, "method": "Learned potentials made this structure. NEP89 quenched the two films, and PET-MAD relaxed them, and then, with every mass set to 25 u, melted the middle of the stack at 5000 K, held it at 3200 K for 4.5 ps, cooled it to 1400 K in 9 ps and then to 100 K, and relaxed it. r²SCAN at 500 eV (PAW, Γ point, dipole correction) then relaxed it for up to 12 steps, towards 0.12 eV/Å. Atoms tagged 0 stayed where the potentials put them, and those tagged 2 moved as one body. The undoped stacks' and crystalline oxides' values were calculated beforehand in the DFT code, with the same PAW files. A threshold shift is the vacuum step of a blank, which is the same stack with a layer of HfO₂, less this stack's.", "check_against_measurements": "This method missed its check: for six elements, differences between mean shifts were 0.32 V off, where 0.25 was allowed and predicting no change gives 0.44. That supports a large change's direction, and not its size. The other quantities are unchecked. No measured shift was compared for Ge.", "limits": "There is no silicon channel, gate metal or fixed charge, and the layer was put at the interface by hand. The potentials have no explicit long-range electrostatics. PET-MAD's energies favour large dipoles more than r²SCAN's do, so it probably exaggerates differences between layers. The slab's free faces can set its gap. The melt's height is fixed by an assumed volume for each oxide, which the added thickness mostly repeats.", "note": "This is one small glass. Its step scatters from glass to glass by 0.6 to 1.2 V, depending on the layer, so only the mean of many is a prediction. A state's shares are as the DFT code divides it among the atoms, and another division would give other shares.", "zero_of_the_shifts": "The blank only adds HfO₂ to HfO₂, which should shift nothing, yet its vacuum step lies 0.26 ± 0.05 V from that of the stack with no layer, for an unknown cause. So the zero of these shifts is unsure by about that much, and those from the blank were mostly more negative than the measured ones.", "threshold_shift_of_all_cells_V": {"mean": -0.305, "standard_error": 0.086, "cells": 127, "mean_from_the_stack_with_no_layer": -0.042}, "r2SCAN": {"vacuum_step_hafnia_less_silica_eV": -1.355, "slab_gap_eV": 4.123, "highest_filled_state_shares": {"O": 0.95, "Si": 0.0, "Hf": 0.04, "Mg": 0.0, "Ge": 0.0}, "lowest_empty_state_shares": {"O": 0.46, "Si": 0.0, "Hf": 0.52, "Mg": 0.01, "Ge": 0.01}, "threshold_shift_V": 0.901, "largest_force_left_eV_per_angstrom": 0.095, "dopants": {"Ge": {"effective_coordination_number": 3.98, "oxygen_bond_angstrom": 1.755, "share_of_its_oxygens_on_Si": 0.5, "share_of_its_oxygens_on_Hf": 0.38}, "Mg": {"effective_coordination_number": 4.49, "oxygen_bond_angstrom": 2.064, "share_of_its_oxygens_on_Si": 0.5, "share_of_its_oxygens_on_Hf": 0.7}}, "Si_O_Si_bridges": 40, "oxygens_on_one_Si": 16, "O_O_bonds": 0}, "structure_from_the_learned_potentials": {"cell_angstrom": [10.5, 10.5, 29.0], "elements": "O O Si Si Si O O O Si O O Si O O Si O Si O Si Si O O O O O Si O Si O O O O Si O Si Si O O Si O O O O Si O O O O O O Si O O Si O O O O O O Si O Si O Si Si O O O Si Si O O O O O O O Hf O O Hf O Hf O Hf Hf O Hf O Hf Hf O O Hf O O O Hf O O O O O O Hf O O Hf O O Hf O O Hf O Hf O Hf O Hf Hf Hf O Hf O Hf O O O Hf O O O O O O O O O Hf O O Hf O Mg Ge O Mg O O Mg O O Ge Mg Mg Mg O O O O", "tags": "111000111001100110111010000111100000001000100111101011110011111010111000221111211121221112211211222122211221112111112111122122111212121122111112111111111111111111", "positions_angstrom": [[4.567, 0.592, 14.019], [9.707, 0.173, 11.13], [1.017, 5.365, 11.56], [5.177, 0.056, 7.194], [10.236, 8.836, 7.58], [8.065, 0.122, 8.893], [2.326, 9.562, 10.475], [2.837, 8.72, 13.078], [8.599, 4.036, 11.78], [1.141, 4.42, 7.974], [4.697, 5.555, 6.014], [1.548, 2.474, 12.022], [8.476, 3.998, 13.412], [2.021, 5.082, 5.609], [1.091, 3.98, 6.407], [1.111, 6.211, 12.94], [3.642, 1.904, 14.272], [6.965, 6.523, 7.157], [8.927, 9.826, 10.006], [4.729, 4.08, 9.602], [1.31, 6.05, 10.094], [5.476, 10.496, 8.757], [8.173, 6.862, 9.572], [4.266, 1.364, 6.795], [8.49, 2.088, 7.164], [3.159, 6.142, 6.139], [2.283, 10.496, 5.824], [5.327, 1.101, 9.982], [2.69, 1.92, 12.969], [1.355, 1.617, 10.677], [5.486, 2.65, 9.599], [9.384, 10.019, 6.784], [2.674, 8.983, 6.337], [4.204, 9.258, 6.915], [2.622, 1.268, 6.807], [8.585, 3.684, 6.821], [8.774, 4.814, 8.001], [2.877, 6.382, 7.727], [2.382, 0.617, 9.937], [6.706, 0.15, 6.588], [2.934, 7.616, 5.456], [1.292, 8.655, 7.169], [1.9, 4.016, 11.746], [8.154, 0.487, 7.315], [1.854, 2.555, 6.229], [7.787, 9.025, 10.904], [4.852, 4.808, 11.048], [6.391, 0.835, 11.184], [3.172, 4.316, 9.273], [9.471, 7.399, 7.387], [9.673, 4.295, 16.771], [7.084, 4.106, 6.23], [6.133, 7.053, 11.404], [9.328, 1.423, 12.036], [3.507, 7.164, 11.067], [2.632, 1.377, 15.478], [10.009, 3.853, 5.974], [5.543, 4.683, 8.377], [4.789, 9.331, 11.342], [5.466, 4.416, 16.794], [7.658, 6.535, 11.091], [4.438, 6.174, 13.277], [3.301, 8.739, 11.523], [2.164, 1.002, 8.367], [4.729, 6.275, 11.683], [2.068, 5.464, 8.79], [0.11, 2.199, 12.768], [3.8, 1.123, 10.466], [4.426, 3.293, 14.419], [8.352, 6.4, 8.02], [6.032, 5.204, 6.904], [10.206, 9.215, 9.161], [9.436, 3.32, 21.9], [1.93, 10.181, 21.281], [2.035, 1.799, 19.677], [7.599, 7.548, 17.795], [4.541, 9.23, 16.185], [6.587, 9.355, 13.524], [3.373, 8.581, 21.73], [7.057, 1.719, 15.477], [10.223, 5.135, 20.017], [8.874, 2.365, 14.762], [10.015, 8.665, 23.544], [5.921, 3.779, 20.565], [1.961, 1.586, 23.206], [3.142, 1.544, 21.543], [8.067, 9.766, 17.914], [5.015, 5.694, 20.713], [5.109, 5.103, 14.944], [4.19, 3.363, 21.696], [8.748, 1.402, 21.695], [0.678, 10.363, 19.522], [9.955, 10.308, 17.864], [6.872, 4.737, 22.44], [5.963, 10.434, 20.639], [0.205, 3.503, 17.72], [9.827, 7.015, 21.659], [7.274, 7.728, 23.471], [5.998, 6.601, 22.519], [2.214, 10.35, 17.962], [9.941, 10.156, 21.405], [1.566, 3.537, 21.406], [2.042, 8.632, 23.36], [6.886, 2.008, 20.999], [2.061, 6.655, 17.727], [0.687, 6.907, 23.12], [1.784, 6.796, 21.421], [4.416, 0.764, 19.659], [6.344, 6.924, 19.364], [2.539, 5.008, 19.621], [1.954, 5.012, 23.429], [3.493, 1.573, 18.051], [9.924, 1.648, 19.975], [4.724, 6.923, 18.153], [5.988, 10.454, 15.344], [7.091, 9.074, 19.593], [8.781, 5.224, 21.661], [6.81, 6.348, 15.227], [0.544, 3.299, 19.672], [7.577, 9.475, 16.048], [1.102, 6.723, 19.502], [3.084, 5.157, 21.72], [0.573, 3.369, 23.1], [2.928, 8.266, 19.714], [8.444, 8.524, 22.066], [9.957, 1.404, 23.388], [3.154, 8.42, 17.514], [3.483, 5.864, 15.728], [2.759, 3.331, 17.31], [7.44, 10.318, 22.064], [3.602, 5.132, 17.757], [9.977, 5.195, 23.441], [8.289, 3.463, 16.617], [5.458, 8.372, 21.282], [7.534, 6.903, 21.094], [0.189, 8.439, 19.417], [4.003, 6.748, 22.781], [4.369, 0.005, 21.968], [1.936, 8.753, 15.852], [7.226, 1.01, 18.366], [6.485, 2.619, 17.312], [5.021, 3.14, 18.867], [7.197, 4.958, 19.536], [0.749, 10.254, 22.994], [9.326, 5.762, 17.28], [9.759, 5.795, 13.738], [8.168, 6.748, 16.347], [8.448, 1.041, 13.31], [2.577, 6.955, 14.077], [9.992, 4.837, 11.519], [10.365, 4.177, 15.29], [0.735, 10.294, 16.337], [5.034, 1.29, 16.804], [10.362, 1.416, 15.611], [6.406, 9.704, 11.825], [7.702, 7.823, 13.924], [3.152, 9.781, 14.706], [1.276, 2.771, 16.026], [9.223, 7.269, 15.058], [7.476, 4.902, 11.056], [8.657, 2.574, 11.112], [8.511, 6.878, 12.424]]}, "structure_after_r2SCAN": {"cell_angstrom": [10.5, 10.5, 29.0], "elements": "O O Si Si Si O O O Si O O Si O O Si O Si O Si Si O O O O O Si O Si O O O O Si O Si Si O O Si O O O O Si O O O O O O Si O O Si O O O O O O Si O Si O Si Si O O O Si Si O O O O O O O Hf O O Hf O Hf O Hf Hf O Hf O Hf Hf O O Hf O O O Hf O O O O O O Hf O O Hf O O Hf O O Hf O Hf O Hf O Hf Hf Hf O Hf O Hf O O O Hf O O O O O O O O O Hf O O Hf O Mg Ge O Mg O O Mg O O Ge Mg Mg Mg O O O O", "tags": "111000111001100110111010000111100000001000100111101011110011111010111000221111211121221112211211222122211221112111112111122122111212121122111112111111111111111111", "positions_angstrom": [[4.706, 0.646, 13.913], [9.739, 0.204, 11.082], [1.074, 5.384, 11.564], [5.177, 0.056, 7.194], [10.236, 8.836, 7.58], [8.065, 0.122, 8.893], [2.334, 9.566, 10.426], [2.915, 8.747, 13.004], [8.628, 4.063, 11.775], [1.141, 4.42, 7.974], [4.697, 5.555, 6.014], [1.573, 2.488, 12.03], [8.484, 4.013, 13.4], [2.021, 5.082, 5.609], [1.091, 3.98, 6.407], [1.199, 6.254, 12.917], [3.763, 1.929, 14.216], [6.965, 6.523, 7.157], [8.942, 9.836, 9.992], [4.73, 4.079, 9.596], [1.312, 6.058, 10.086], [5.476, 10.496, 8.757], [8.196, 6.881, 9.556], [4.266, 1.364, 6.795], [8.49, 2.088, 7.164], [3.159, 6.142, 6.139], [2.283, 10.496, 5.824], [5.33, 1.101, 9.979], [2.675, 1.919, 13.018], [1.378, 1.633, 10.687], [5.477, 2.647, 9.584], [9.384, 10.019, 6.784], [2.674, 8.983, 6.337], [4.204, 9.258, 6.915], [2.622, 1.268, 6.807], [8.585, 3.684, 6.821], [8.774, 4.814, 8.001], [2.877, 6.382, 7.727], [2.394, 0.631, 9.934], [6.706, 0.15, 6.588], [2.934, 7.616, 5.456], [1.292, 8.655, 7.169], [1.939, 4.025, 11.753], [8.154, 0.487, 7.315], [1.854, 2.555, 6.229], [7.827, 9.031, 10.895], [4.88, 4.817, 11.033], [6.409, 0.841, 11.167], [3.17, 4.319, 9.28], [9.471, 7.399, 7.387], [9.871, 4.329, 16.654], [7.084, 4.106, 6.23], [6.157, 7.08, 11.337], [9.34, 1.438, 11.988], [3.536, 7.171, 10.979], [2.834, 1.37, 15.484], [10.009, 3.853, 5.974], [5.543, 4.683, 8.377], [4.815, 9.338, 11.23], [5.688, 4.429, 16.624], [7.684, 6.564, 11.07], [4.487, 6.242, 13.22], [3.333, 8.741, 11.445], [2.164, 1.002, 8.367], [4.756, 6.303, 11.625], [2.068, 5.464, 8.79], [0.109, 2.231, 12.745], [3.805, 1.137, 10.483], [4.51, 3.34, 14.312], [8.352, 6.4, 8.02], [6.032, 5.204, 6.904], [10.206, 9.215, 9.161], [9.698, 3.364, 21.75], [2.192, 10.224, 21.131], [2.272, 1.832, 19.538], [7.798, 7.6, 17.656], [4.758, 9.289, 16.103], [6.614, 9.351, 13.45], [3.635, 8.624, 21.58], [7.226, 1.793, 15.381], [10.459, 5.153, 19.87], [9.06, 2.379, 14.677], [10.277, 8.708, 23.394], [6.173, 3.823, 20.43], [2.223, 1.629, 23.056], [3.404, 1.588, 21.393], [8.281, 9.798, 17.758], [5.273, 5.747, 20.574], [5.267, 5.142, 14.8], [4.452, 3.406, 21.546], [9.01, 1.445, 21.545], [0.927, 10.382, 19.381], [10.18, 10.285, 17.741], [7.134, 4.78, 22.29], [6.226, 10.503, 20.484], [0.437, 3.567, 17.586], [10.089, 7.058, 21.509], [7.536, 7.771, 23.321], [6.26, 6.644, 22.369], [2.431, 10.356, 17.831], [10.203, 10.199, 21.255], [1.828, 3.58, 21.256], [2.304, 8.676, 23.21], [7.142, 2.054, 20.843], [2.29, 6.66, 17.621], [0.95, 6.95, 22.97], [2.046, 6.84, 21.271], [4.662, 0.842, 19.516], [6.579, 6.982, 19.25], [2.789, 5.05, 19.503], [2.216, 5.055, 23.279], [3.685, 1.584, 17.892], [10.163, 1.687, 19.814], [4.97, 6.937, 18.022], [6.171, 10.529, 15.226], [7.356, 9.115, 19.465], [9.043, 5.268, 21.511], [6.978, 6.384, 15.121], [0.8, 3.313, 19.529], [7.774, 9.54, 15.882], [1.312, 6.702, 19.37], [3.347, 5.201, 21.57], [0.835, 3.412, 22.95], [3.252, 8.34, 19.57], [8.706, 8.567, 21.916], [10.219, 1.447, 23.238], [3.403, 8.4, 17.423], [3.687, 5.885, 15.665], [2.955, 3.359, 17.207], [7.703, 10.361, 21.914], [3.862, 5.125, 17.649], [10.239, 5.238, 23.291], [8.514, 3.461, 16.554], [5.72, 8.416, 21.132], [7.8, 6.946, 20.946], [0.495, 8.457, 19.306], [4.265, 6.791, 22.631], [4.631, 0.048, 21.818], [2.17, 8.698, 15.721], [7.428, 1.015, 18.242], [6.688, 2.668, 17.202], [5.22, 3.241, 18.736], [7.437, 5.001, 19.382], [1.011, 10.297, 22.844], [9.516, 5.794, 17.154], [9.833, 5.819, 13.65], [8.339, 6.76, 16.226], [8.504, 1.026, 13.28], [2.622, 7.046, 14.119], [10.041, 4.856, 11.573], [10.517, 4.201, 15.154], [0.969, 10.291, 16.204], [5.244, 1.349, 16.683], [10.561, 1.432, 15.524], [6.416, 9.694, 11.758], [7.886, 7.962, 13.879], [3.375, 9.773, 14.606], [1.464, 2.808, 15.918], [9.402, 7.313, 14.963], [7.514, 4.932, 11.047], [8.681, 2.607, 11.086], [8.555, 6.919, 12.382]]}, "run_times": ["melt and quench of 2 cells with the learned potential PET-MAD, 64 runs (162 atoms): 1,965 to 5,062 s each on 4 vCPUs (AMD EPYC, Intel Xeon).", "r²SCAN relaxation, 128 runs (162 atoms): 95 to 1,274 s each on 16 vCPUs (AMD EPYC, Intel Xeon).", "HSE06 single point, 3 runs (162 atoms): 422 to 584 s each on 16 vCPUs (AMD EPYC)."]}